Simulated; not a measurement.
{"formula": "ZnS", "space_group": "R3m", "property": "surface energy and band edges", "of": {"face": "(1 0 -1 4)", "terminations": ["Zn, with S at 1.06 Å beneath it as cut", "Zn, with Zn at 0.21 Å and S at 0.63 Å beneath it as cut"]}, "method": {"name": "r²SCAN on a slab, with HSE06 for the band edges that are marked so", "program": "dft", "known_error": "In our tests on ten faces, ionisation energies were on average 0.4 eV off in HSE06 and 0.8 in r²SCAN, and up to 1.1 and 1.7 too low (MgO), and seven faces' affinities 0.3 and 0.4 eV off on average, and up to 0.9 and 1.2; the surface energy is untested."}, "notes": ["The band edges are the crystal's own, and leave out the face's states in the gap, which either side may hold.", "The cut isn't flat, but goes round some atoms.", "The cut breaks 9.7 Zn–S (2.33 to 2.34 Å) bonds per nm², for the two new faces together.", "The slab's two sides differ, so its energy and stress are their means, and any pair of numbers is in the order of the terminations.", "The slab is bare and stoichiometric. A learned potential (PET-OMat) chose its cut and starting positions, from which r²SCAN relaxed it, with its middle held. A reconstruction may have been missed.", "The remaining notes are on the crystal's structure and ground state.", "The gap in r²SCAN is typically 20 to 30% too narrow, by our tests."], "caution": "Some of these results are doubtful; see the notes after them.", "structure": {"cell": {"a": 3.807, "c": 46.802}, "sites": [["Zn", "3a", 0, 0, 0], ["Zn", "3a", 0, 0, 0.1334], ["Zn", "3a", 0, 0, 0.2667], ["Zn", "3a", 0, 0, 0.4001], ["Zn", "3a", 0, 0, 0.5335], ["S", "3a", 0, 0, 0.0499], ["S", "3a", 0, 0, 0.1833], ["S", "3a", 0, 0, 0.3166], ["S", "3a", 0, 0, 0.45], ["S", "3a", 0, 0, 0.5834]], "relaxed_in": "r²SCAN", "starting_structure": "a measured one from the Crystallography Open Database", "slab": {"atoms": 60, "thickness_A": 19.0, "surface_cell": {"a": 3.81, "b": 16.21, "gamma": 90.0}}}, "values": {"mean_surface_energy_J_per_m2": 0.72, "ionisation_energy_eV": [6.19, 5.81], "electron_affinity_eV": [3.43, 3.04], "ionisation_energy_hse06_eV": [6.62, 6.22], "electron_affinity_hse06_eV": [3.2, 2.8], "empty_surface_states_below_conduction_bottom_eV": 0.72, "mean_tensile_surface_stress_averaged_over_directions_N_per_m": 0.4, "outer_atoms_move_out_from_slab_middle_A": [{"Zn": -1.46}, {"Zn": -0.63}]}, "measured": ["Measured on ZnS (phase not stated): electron affinity 3.9 eV (300 K).", "Measured on ZnS (zincblende, F-43m): electron affinity 3.9 eV.", "Measured on ZnS (cubic, F-43m): electron affinity 3.9 eV (298 K).", "Measured on ZnS (phase not stated): electron affinity 3.82 eV (300 K).", "Measured on ZnS (phase not stated): ionisation energy 7.5 eV.", "Measured on ZnS (phase not stated): ionisation energy 7.5 eV (photothreshold)."], "ground_state": {"method": "r²SCAN", "program": "dft", "energy_above_hull_meV_per_atom": 0, "magnetic_order": "none"}, "notes_on_the_results": {"notes": ["Relaxing moves Zn atoms by up to 1.8 Å, so the values are of a face that has rearranged, and may no longer end as it was cut."]}, "run_times": {"this_property": ["The learned potential PET-OMat, first guess at the structure, which DFT may not use (10 atoms): 9 s on 4 vCPUs (AMD EPYC).", "The learned potential PET-OMat, screening and relaxations of candidate slabs, 4 runs (at most 128 atoms): from 87 s (1 face) to 5.5 min (14 faces) on 16 vCPUs, summing to 10 min.", "r²SCAN relaxation in a fixed cell, 8 runs (cell with vacuum): from 62 s (40 atoms, 5 k-points, 3 steps) to 43 min (120 atoms, 6 k-points, 4 steps) on 16 vCPUs, summing to 1.9 h.", "r²SCAN single point, 20 runs: from 28 s (80 atoms, 2 k-points, cell with vacuum) to 12 min (120 atoms, 6 k-points, cell with vacuum) on 16 vCPUs, summing to 84 min.", "r²SCAN single point, 6 runs: from 11 s (10 atoms, 104 k-points) to 60 s (40 atoms, 4 k-points, cell with vacuum) on 4 vCPUs (AMD EPYC), summing to 2.8 min.", "r²SCAN single point, 2 runs (120 atoms, 32 k-points, cell with vacuum): 12 to 16 min each on 32 vCPUs.", "r²SCAN single point with band energies, 4 runs (cell with vacuum): from 3.6 min (60 atoms, 12 k-points, bands at 21 k-points) to 27 min (120 atoms, 6 k-points, bands at 14 k-points) on 16 vCPUs (AMD EPYC), summing to 68 min.", "r²SCAN single point with band energies, 2 runs (10 atoms, bands at 1 k-point): 3 s (49 k-points) and 4 s (64 k-points) on 4 vCPUs (AMD EPYC).", "HSE06 single point, 5 runs: from 29 s (10 atoms, 64 k-points) to 35 min (80 atoms, 2 k-points, cell with vacuum) on 16 vCPUs (AMD EPYC), summing to 78 min.", "Together these used 110 vCPU-hours.", "These runs were for 6 cuts of its faces together."]}}